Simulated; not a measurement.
{"formula": "Zr6SnC", "space_group": "R-3", "property": "relaxed structure and formation energy", "method": {"name": "r²SCAN", "program": "dft", "known_error": "On alloys and other crystals with few anions or none in our tests, it missed measured formation enthalpies by 0.05 eV per atom and volumes by 1.5% on average. Its competing phases and elements may have used any of our builds. Put on one zero, their energies agreed within 0.13 meV per atom in nine of ten, but about one magnetic run in fifty ended in another state."}, "notes": ["A learned potential took the relaxation's first steps, and DFT finished it. No distortion of lower symmetry was looked for, except any that an order of spins or orbitals brings, so the crystal may be unstable against one.", "The values with spin–orbit coupling rest on a further run, with no atom moved. All the others leave it out.", "The hull is built from a list of measured and predicted phases of these elements, in the same method. Most of those were relaxed by a learned potential and then loosely by DFT, which in a few left the potential's cell as it was.", "In our tests the cohesive energies of 22 transition metals missed by 0.4 eV per atom on average, and a compound carries its elements' errors in proportion.", "The states at the Fermi level are averaged over about 0.1 eV.", "Our list of phases has no other structure of this formula, so none was compared.", "r²SCAN puts grey tin, the reference for Sn, about 0.1 eV per atom too far below white tin, the metal (against the real difference in Mehl et al., arXiv:2010.07168). So a metal's formation energy can be about 0.1 eV too high for each Sn atom, as our fit to measured intermetallics also finds, with a wide scatter. That changes its energy above the hull only where elemental Sn is a competing phase."], "values": {"formation_energy_eV_per_atom": -0.416, "energy_above_hull_meV_per_atom": 79, "cohesive_energy_eV_per_atom": 6.04, "band_gap_eV": 0.0, "states_at_fermi_level_per_eV_per_atom": 0.91, "unenhanced_sommerfeld_coefficient_mJ_per_K2_per_mol_of_atoms": 2.13, "density_g_per_cm3": 6.69, "volume_Å3_per_atom": 21.02, "magnetic_order": "none", "formation_energy_with_spin_orbit_eV_per_atom": -0.417, "band_gap_with_spin_orbit_eV": 0.0, "states_at_fermi_level_with_spin_orbit_per_eV_per_atom": 0.9, "dimensions_of_bonding": 3, "is_polar": false, "nearest_neighbours_Å": {"Zr–C": 2.27, "Zr–Sn": 3.16}, "neighbours": {"Zr": "1 C at 2.27 Å, 9 Zr at 3.07 to 3.37 Å and 2 Sn at 3.16 and 3.26 Å", "Sn": "12 Zr (6 at 3.16 and 6 at 3.26 Å) [cuboctahedron]", "C": "6 Zr at 2.27 Å [CZr₆ octahedron, angles 86 to 94°]"}, "lowest_mixture_of_other_formulas": [{"formula": "Zr3SnC", "space_group": "Cmcm", "share_of_atoms": 0.625, "formation_energy_eV_per_atom": -0.792, "structure_is_from": "OQMD"}, {"formula": "Zr", "share_of_atoms": 0.375}], "energy_above_that_mixture_meV_per_atom": 79}, "structure": {"cell": {"a": 8.69, "c": 7.716}, "sites": [["Zr", "18f", 0.0842, 0.2502, 0.6576], ["Sn", "3a", 0, 0, 0], ["C", "3b", 0, 0, 0.5]], "relaxed_in": "r²SCAN", "before_relaxation": {"source": "a calculated one from the Alexandria database", "space_group": "R-3", "cell": {"a": 8.688, "c": 7.763}, "sites": [["Zr", "18f", 0.0794, 0.2493, 0.6587], ["Sn", "3a", 0, 0, 0], ["C", "3b", 0, 0, 0.5]]}}, "notes_on_the_results": {"notes": ["The formation energy is relative to ω-Zr (lower in r²SCAN than its usual form), grey Sn and graphite.", "No lower state came from starting with parallel or opposed spins. The first, coarse run had moments, which died in the relaxation."]}, "run_times": {"relaxation_and_ground_state": ["The learned potential PET-MAD, first guess at the structure, which DFT may not use (8 atoms): 13 s on 4 vCPUs (AMD EPYC).", "r²SCAN single point, 9 runs (8 atoms): from 4 s (250 k-points, light settings) to 32 s (540 k-points) on 4 vCPUs, summing to 2.2 min.", "r²SCAN single point, 8 runs (spin-polarised, light settings): from 9 s to 32 s (both of those: 16 atoms, 5×5×5 k-mesh) on 16 vCPUs, summing to 2.2 min.", "r²SCAN relaxation, 2 runs (8 atoms, 250 k-points, spin-polarised, 7 steps): 21 to 28 s each on 16 vCPUs (Intel Xeon).", "r²SCAN single point with band energies (8 atoms, 7×7×7 k-mesh, bands at 222 k-points): 8 s on 16 vCPUs (Intel Xeon).", "r²SCAN single point with density of states (8 atoms, 5×5×5 k-mesh, 10×10×10 k-mesh for the density of states): 8 s on 16 vCPUs (Intel Xeon).", "r²SCAN+SOC single point with density of states (8 atoms, 5×5×5 k-mesh, 10×10×10 k-mesh for the density of states): 30 s on 16 vCPUs (Intel Xeon).", "Together these used 70 vCPU-minutes."]}}